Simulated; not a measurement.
{"formula": "YTi2In4", "space_group": "I4/mmm", "property": "magnetocrystalline anisotropy and orbital moments", "method": {"name": "r²SCAN with spin–orbit coupling, in the projected form, by second variation, summed by tetrahedra", "program": "dft", "known_error": "On 20 ferromagnetic metals in our tests, given their measured structures and orders, it had the measured easy direction for 16 and the anisotropy constant within a factor of two for 10, but another order can reverse its sign. r²SCAN has no unique form for spins that can tilt. On 60 random magnets with small cells, in the DFT code but with smearing, older PAW data and coarser k-meshes, the spin–orbit part in its multicollinear form, which we trust less, differed from the projected form's by a median of 21%, and had the other sign for 6. In the projected form, second variation came within 10% of self-consistent runs for 56 of the 58 of those that had both."}, "notes": ["The anisotropy is for 0 K, and includes the dipolar energy. We haven't tested the orbital moments against measurements.", "The remaining notes are on the crystal's structure and ground state.", "r²SCAN can give a metal moments that are too large, or that the real one lacks, and can choose the wrong order."], "structure": {"cell": {"a": 7.263, "c": 5.829}, "sites": [["Y", "2a", 0, 0, 0], ["Ti", "4d", 0, 0.5, 0.25], ["In", "8h", 0.2991, 0.2991, 0]], "relaxed_in": "r²SCAN", "starting_structure": "a calculated one from the Alexandria database"}, "values": {"anisotropy_constant_MJ_per_m3": 0.053, "anisotropy_energy_meV_per_magnetic_atom": 0.025, "easy_axis": "c", "direction_is_clear_of_the_k_point_error": true, "orbital_moments_μB": {"spins along c": {"Ti": -0.034}, "spins along a": {"Ti": -0.032}}}, "ground_state": {"method": "r²SCAN", "program": "dft", "energy_above_hull_meV_per_atom": 11, "magnetic_order": "antiferromagnetic"}, "notes_on_the_results": {"notes": ["In the calculated order, spins are parallel out to 2.91 Å, and opposed in all of the Ti–Ti pairs at 5.14 Å and in none at 5.83 Å. The real crystal's pattern can be another.", "Spin–orbit coupling is added to the collinear state by second variation. In r²SCAN the spin moments within atomic spheres are Ti ±0.97 μB.", "The easy axis is c. Spins at right angles to it, along a, cost 0.0252 meV per magnetic atom more, so K = 0.053 MJ/m³, to within about 0.006 from the k-points and how they are summed.", "In meV per magnetic atom, the energy along a less that along c is made of +0.0120 from spin–orbit coupling in second variation with smearing, +0.0009 from removing the smearing and +0.0123 from the dipolar fields between the atoms (without a sample's shape). Half the change in each element's spin–orbit energy is Y −0.0028, Ti −0.0042, In +0.0193. That splits what two elements cause together equally between them, and would add up to the first part if second order were exact.", "Orbital moments are means over a site's atoms, projected on orthogonalised (Löwdin) atomic orbitals, in second variation, and positive where parallel to the atom's spin.", "The dipolar part is summed over the spin density of the run without spin–orbit coupling. It leaves out each atom's field on itself, taking an atom to be all the points that lie nearest to it. With touching spheres as the atoms, it would be +0.0122 meV per magnetic atom, in place of +0.0123.", "In its projected form, r²SCAN sees the spin density only along the direction that is being tested, so a tilt of the spins away from that direction has no exchange field.", "The finest k-mesh has 1,400 points. The directions' energies are summed on it by tetrahedra, which have no smearing but converge more slowly with the k-mesh. The density, the spin and orbital moments and the elements' shares have a Gaussian smearing of 0.1 eV. The PAW data and the cutoff, of 396 eV, are the defaults of the DFT code."]}, "run_times": {"this_property": ["r²SCAN single point (14 atoms, 175 k-points, spin-polarised): 70 s on 4 vCPUs (Intel Xeon).", "NumPy and SciPy, dipolar sum over the spin density: 22 s on 4 vCPUs (Intel Xeon).", "r²SCAN single point with force-theorem magnetic anisotropy, continued from the converged state (14 atoms, 175 k-points, 1,400-point k-mesh for the non-self-consistent bands, spin-polarised): 9.1 min on 4 vCPUs (Intel Xeon).", "Together these used 43 vCPU-minutes."]}}